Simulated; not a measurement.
{"formula": "Mg4GaSn4", "space_group": "I4/mmm", "property": "Bader charges", "method": {"name": "r²SCAN, with Bader's analysis of the density", "program": "our DFT code", "known_error": "In our tests on over 100 crystals, our DFT code's and VASP's mean charges of an element differed by 0.01 e in the median, and by about 0.3 e at most, in perchlorates, where our DFT code's match a calculation with all the electrons."}, "notes": ["A Bader charge is not an oxidation state: in a salt it's usually smaller, and in an alloy it also counts how the atoms share the space.", "Our own script averages the atoms' charges, and gives any maximum of the density on a bond between two like atoms of a non-metal or metalloid to those atoms.", "Electrons between the atoms, as in an electride, count as an atom's unless the density has a maximum there.", "The values leave out spin–orbit coupling.", "The remaining notes are on the crystal's structure and ground state.", "r²SCAN puts grey tin, the reference for Sn, about 0.1 eV per atom too far below white tin, the metal (against the real difference in Mehl et al., arXiv:2010.07168). So a metal's formation energy can be about 0.1 eV too high for each Sn atom, as our fit to measured intermetallics also finds, with a wide scatter. That changes its energy above the hull only where elemental Sn is a competing phase."], "values": {"mean_charges_e": {"Mg": 1.44, "Ga": -1.0, "Sn": -1.19}, "mean_basin_volumes_Å3": {"Mg": 8.0, "Ga": 28.6, "Sn": 36.8}}, "structure": {"cell": {"a": 9.721, "c": 4.398}, "sites": [["Mg", "8h", 0.3372, 0.3372, 0], ["Ga", "2a", 0, 0, 0], ["Sn", "8i", 0.3137, 0, 0]], "relaxed_in": "r²SCAN", "starting_structure": "a calculated one from the Alexandria database"}, "ground_state": {"method": "r²SCAN", "program": "our DFT code", "energy_above_hull_meV_per_atom": 172, "magnetic_order": "none"}, "notes_on_the_results": {"notes": ["The remaining notes are on the crystal's structure and ground state.", "The crystal's relaxation began in space group I4/m with 9 atoms in the primitive cell, and ended within 0.03 Å of the higher symmetry of space group I4/mmm."]}, "run_times": {"this_property": ["Our DFT code, r²SCAN single point with Bader charges (9 atoms, 648 k-points): 12 s on 16 vCPUs (AMD EPYC)."]}}